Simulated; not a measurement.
{"formula": "LaAu2In2", "space_group": "I4/mmm", "property": "surface energy and work function", "of": {"face": "(1 1 2)", "termination": "Au, with LaIn2 at 0.60 Å beneath it as cut"}, "method": {"name": "r²SCAN on a slab", "program": "dft", "known_error": "In our r²SCAN tests, work functions were 0.2 eV too low on average and up to 0.7 (37 faces of 16 crystals), and five elements' mean surface energies within 21% of measurement; compounds' are untested."}, "notes": ["The surface stress is rough: in our test on one face of a metal, it went from 0.8 to 1.9 N/m with the mesh and the thickness.", "The cut breaks 9.3 Au–In (2.82 Å), 9.3 La–Au (3.39 Å), 9.3 La–In (3.81 Å) and 4.6 In–In (3.11 Å) bonds per nm², for the two new faces together.", "The slab is bare and stoichiometric. A learned potential (PET-OMat) chose its cut and starting positions, from which r²SCAN relaxed it. A reconstruction may have been missed, and no other thickness was tried.", "The values leave out spin–orbit coupling."], "structure": {"cell": {"a": 4.392, "c": 12.456}, "sites": [["La", "2a", 0, 0, 0], ["Au", "4e", 0, 0, 0.3916], ["In", "4d", 0, 0.5, 0.25]], "relaxed_in": "r²SCAN", "starting_structure": "a calculated one from the Alexandria database", "slab": {"atoms": 30, "thickness_A": 16.7, "surface_cell": {"a": 6.21, "b": 6.96, "gamma": 90.0}}}, "values": {"surface_energy_J_per_m2": 0.75, "work_function_eV": 3.77, "tensile_surface_stress_averaged_over_directions_N_per_m": 1.0, "outer_atoms_move_out_from_slab_middle_A": {"Au": -0.45}}, "ground_state": {"method": "r²SCAN", "program": "dft", "energy_above_hull_meV_per_atom": 0, "magnetic_order": "none"}, "run_times": {"this_property": ["The learned potential PET-OMat, first guess at the structure, which DFT may not use (5 atoms): 8 s on 4 vCPUs (AMD EPYC).", "The learned potential PET-OMat, screening and relaxations of candidate slabs, 3 runs (at most 112 atoms): from 39 s (1 face) to 3.1 min (12 faces) on 16 vCPUs, summing to 4.5 min.", "r²SCAN relaxation in a fixed cell, 5 runs (cell with vacuum): from 44 s (20 atoms, 81 k-points, 4 steps) to 2.0 min (40 atoms, 30 k-points, 5 steps) on 16 vCPUs, summing to 6.8 min.", "r²SCAN single point, 8 runs: from 43 s (30 atoms, 72 k-points, cell with vacuum) to 2.2 min (40 atoms, 56 k-points, cell with vacuum) on 16 vCPUs, summing to 9.5 min.", "r²SCAN single point, 2 runs (5 atoms): 89 s (1,664 k-points) and 94 s (1,728 k-points) on 4 vCPUs (Intel Xeon).", "Together these used 5.8 vCPU-hours.", "These runs were for 5 cuts of its faces together."]}}